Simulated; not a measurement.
{"formula": "Mg2SeS", "space_group": "R-3m", "property": "vacancy", "of": {"defect": "Se vacancy", "charge": 0}, "method": {"name": "r²SCAN supercell, relaxed in a fixed cell", "program": "dft", "known_error": "In 25 pure metals the vacancy's energy was 0.3 eV from the measured one on average and up to 1.1 eV off, and five vacancies other than O's in compounds with a gap were 0.2 to 1.1 eV too low; no alloy or metallic compound was checked, and of magnetic compounds only two oxides, whose O vacancies were 0.3 and 0.9 eV too high."}, "notes": ["It is in a supercell of 64 atoms that repeats every 10.7 Å.", "In the compound the chemical potential of Se is at most its element's, and wherever it is lower, the vacancy costs less by as much.", "Only the neutral defect was calculated, though in a crystal with a gap a charged one may cost less.", "The remaining notes are on the crystal's structure and ground state.", "The gap in r²SCAN is typically 20 to 30% too narrow, by our tests."], "values": {"formation_energy_with_its_atom_put_in_its_element_eV": 4.38, "the_same_with_no_atom_moved_eV": 4.54, "element_as": "trigonal Se (space group P3_121)", "change_of_net_moment_muB": 0.0}, "structure": {"cell": {"a": 3.775, "c": 18.497}, "sites": [["Mg", "6c", 0, 0, 0.2469], ["Se", "3a", 0, 0, 0], ["S", "3b", 0, 0, 0.5]], "relaxed_in": "r²SCAN", "starting_structure": "a calculated one from the Alexandria database"}, "ground_state": {"method": "r²SCAN", "program": "dft", "energy_above_hull_meV_per_atom": 19, "magnetic_order": "none"}, "notes_on_the_results": {"notes": ["Relaxing moves the nearest atoms: 6 Mg by 0.12 Å inwards.", "The crystal's gap in r²SCAN is 2.66 eV, and the vacancy leaves 2.0 electrons in it, about 1.4 eV above the valence band.", "A learned potential (PET-OMat) gave DFT its first guess. It also pushed the atoms around this vacancy to look for other minima, and the lowest that it reached in that way led DFT to the same energy as another starting structure."]}, "run_times": {"this_property": ["The learned potential PET-OMat, relaxations of a supercell with a vacancy (63 atoms, 1 defect position): 41 s on 16 vCPUs (AMD EPYC).", "r²SCAN relaxation in a fixed cell, 3 runs (4 k-points): from 9 s (64 atoms, 3 steps) to 20 s (63 atoms, 6 steps) on 16 vCPUs (AMD EPYC), summing to 42 s.", "r²SCAN single point, 5 runs: from 5 s (4 atoms, 64 k-points) to 41 s (63 atoms, 4 k-points, spin-polarised) on 4 vCPUs (AMD EPYC), summing to 1.8 min.", "r²SCAN single point, 3 runs (63 atoms): from 17 s to 19 s (both of those: 4 k-points, spin-polarised) on 16 vCPUs (AMD EPYC), summing to 54 s.", "Together these used 44 vCPU-minutes.", "Its runs, timed or not, include those on the perfect crystal, but not any shared ones behind its element's energy."]}}